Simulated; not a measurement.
{"formula": "Sr2Ag7Al3", "space_group": "P2/m", "property": "relaxed structure and formation energy", "method": {"name": "r²SCAN", "program": "dft", "known_error": "On alloys and other crystals with few anions or none in our tests, it missed measured formation enthalpies by 0.05 eV per atom and volumes by 1.5% on average. Its competing phases and elements may have used any of our builds. Put on one zero, their energies agreed within 0.13 meV per atom in nine of ten, but about one magnetic run in fifty ended in another state."}, "notes": ["A learned potential took the relaxation's first steps, and DFT finished it. No distortion of lower symmetry was looked for, except any that an order of spins or orbitals brings, so the crystal may be unstable against one.", "The hull is built from a list of measured and predicted phases of these elements, in the same method. Most of those were relaxed by a learned potential and then loosely by DFT, which in a few left the potential's cell as it was.", "In our tests the cohesive energies of 22 transition metals missed by 0.4 eV per atom on average, and a compound carries its elements' errors in proportion.", "The states at the Fermi level are averaged over about 0.1 eV.", "A label such as Ag1 counts that element's sites, in the structure's order.", "The formation energy is relative to fcc Sr (ferromagnetic in r²SCAN, unlike the real metal; the moments lower that metal by about 8 meV per Sr atom), fcc Ag and fcc Al.", "Our list of phases has no other structure of this formula, so none was compared."], "values": {"formation_energy_eV_per_atom": -0.249, "energy_above_hull_meV_per_atom": 13, "cohesive_energy_eV_per_atom": 3.12, "band_gap_eV": 0.0, "states_at_fermi_level_per_eV_per_atom": 0.42, "unenhanced_sommerfeld_coefficient_mJ_per_K2_per_mol_of_atoms": 0.98, "density_g_per_cm3": 6.71, "volume_Å3_per_atom": 20.85, "magnetic_order": "none", "dimensions_of_bonding": 3, "is_polar": false, "nearest_neighbours_Å": {"Ag–Al": 2.69, "Sr–Ag": 3.22}, "neighbours": {"Sr": "12 Ag at 3.22 to 3.59 Å and 6 Al (2 at 3.63, 2 at 3.66 and 2 at 3.74 Å)", "Ag1 and Ag2": "2 Al at 2.77 to 2.81 Å, 6 Ag at 2.84 to 2.91 Å and 4 Sr at 3.57 to 3.59 Å [distorted icosahedron]", "Ag3": "4 Al (2 at 2.82 and 2 at 2.91 Å), 4 Ag at 2.94 Å and 4 Sr at 3.54 Å [distorted icosahedron]", "Ag4": "2 Al at 2.69 Å, 7 Ag (5 at 2.84 to 2.96 and 2 at 3.44 to 3.47 Å) and 3 Sr (1 at 3.22, 1 at 3.26 and 1 at 3.30 Å)", "Ag5": "4 Al at 2.72 Å, 4 Ag (2 at 2.94, 1 at 2.96 and 1 at 3.03 Å) and 3 Sr (1 at 3.22, 1 at 3.28 and 1 at 3.35 Å)", "Al1": "6 Ag (4 at 2.72 and 2 at 2.91 Å), 2 Al at 2.75 Å and 4 Sr at 3.66 Å [icosahedron]", "Al2": "7 Ag at 2.69 to 2.82 Å, 1 Al at 2.75 Å and 4 Sr (2 at 3.63 and 2 at 3.74 Å) [icosahedron]"}, "lowest_mixture_of_other_formulas": [{"formula": "Sr2Ag6Al3", "space_group": "R-3c", "share_of_atoms": 0.917, "formation_energy_eV_per_atom": -0.286, "structure_is_by_analogy": true}, {"formula": "Ag", "share_of_atoms": 0.083}], "energy_above_that_mixture_meV_per_atom": 13}, "structure": {"cell": {"a": 5.812, "b": 4.522, "c": 9.523, "beta": 91.34}, "sites": [["Sr", "2m", 0.2358, 0, 0.7512], ["Ag", "1b", 0, 0.5, 0], ["Ag", "1e", 0.5, 0.5, 0], ["Ag", "1f", 0, 0.5, 0.5], ["Ag", "2m", 0.2549, 0, 0.098], ["Ag", "2m", 0.283, 0, 0.4092], ["Al", "1h", 0.5, 0.5, 0.5], ["Al", "2n", 0.2523, 0.5, 0.2504]], "relaxed_in": "r²SCAN", "before_relaxation": {"source": "a calculated one, made by putting other elements into a structure from the Materials Project or the Crystallography Open Database and relaxing it with the learned potential PET-OMat", "space_group": "P2/m", "cell": {"a": 5.86, "b": 4.58, "c": 9.553, "beta": 91.98}, "sites": [["Sr", "2m", 0.2335, 0, 0.7516], ["Ag", "1b", 0, 0.5, 0], ["Ag", "1e", 0.5, 0.5, 0], ["Ag", "1f", 0, 0.5, 0.5], ["Ag", "2m", 0.2557, 0, 0.0991], ["Ag", "2m", 0.2828, 0, 0.4103], ["Al", "1h", 0.5, 0.5, 0.5], ["Al", "2n", 0.2622, 0.5, 0.2494]]}}, "notes_on_the_results": {"notes": ["No lower state came from starting with parallel spins."]}, "run_times": {"relaxation_and_ground_state": ["The learned potential PET-MAD, first guess at the structure, which DFT may not use (12 atoms): 26 s on 4 vCPUs (AMD EPYC).", "r²SCAN single point, 2 runs (12 atoms): 17 s (36 k-points, spin-polarised) and 18 s (120 k-points, light settings) on 4 vCPUs (AMD EPYC).", "r²SCAN single point, 3 runs (12 atoms): from 10 s (120 k-points, spin-polarised, light settings) to 11 s (378 k-points) on 16 vCPUs (AMD EPYC), summing to 31 s.", "r²SCAN relaxation, 2 runs (12 atoms): 14 s (150 k-points, 5 steps) and 24 s (378 k-points, 4 steps) on 16 vCPUs (AMD EPYC).", "r²SCAN single point with band energies (12 atoms, 180 k-points, bands at 250 k-points): 15 s on 16 vCPUs (AMD EPYC).", "Together these used 26 vCPU-minutes."]}}